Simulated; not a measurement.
{"formula": "BiTaO4", "space_group": "Pnna", "property": "a calculation that gave no result", "of": "the paramagnet's gap, local moments and mass enhancement, from its d electrons' repulsion", "method": {"name": "DFT+DMFT, starting from the crystal as relaxed in r²SCAN", "program": "Quantum ESPRESSO 7.5", "settings": {"double_counting": "following", "kelvin": 600, "anion_u": true}, "in_general": "Dynamical mean-field theory solves open d shells' density–density repulsion by quantum Monte Carlo, without magnetic order, spin–orbit coupling or correlations between atoms. It starts from DFT, with a fixed U lowering anions' p levels. U is from linear response (±0.5 eV), and J 70% of the atom's. Gaps are mostly within 1 eV of measurement (Fe₂O₃'s is nearly doubled), γ within about threefold. Some Mott insulators stay metallic. Its bands are r²SCAN's, or PBEsol's if that loop fails, lets a d count run away or loses a high spin. In our tests its gaps on r²SCAN's and PBEsol's bands differed by up to about 0.8 eV, either way. On r²SCAN's its γ was lower in 9 of 10 metals, typically by 15%, and so further below measurement in 8. On r²SCAN's bands over a third of the high-spin oxides of Mn, Fe and Co didn't settle, and so got no values. On PBEsol's, the fluoride MnF₂'s gap is 2 to 4 eV too narrow. Quantum ESPRESSO gives the bands and U. TRIQS gives the orbitals and lattice sums, and w2dynamics the Monte Carlo, which TRIQS repeats. Our own scripts run the loop, fit the self-energy, and derive gaps, masses and γ."}, "notes": ["Its times may leave out other runs that it had begun."], "structure": {"cell": {"a": 5.66, "b": 11.8, "c": 4.984}, "sites": [["Bi", "4c", 0.25, 0, 0.2209], ["Ta", "4d", 0.6363, 0.25, 0.25], ["O", "8e", 0.0848, 0.0977, 0.9123], ["O", "8e", 0.1435, 0.6959, 0.0059]], "relaxed_in": "r²SCAN", "starting_structure": "a measured one from the Crystallography Open Database"}, "notes_on_the_results": {"notes": ["In PBEsol without spin, the d shell of Ta has under 0.25 states in the nearest 1.5 eV of the filled bands or of the empty ones. That is this method's cut-off, so it finds no open shell to correlate."]}, "run_times": {"this_calculation": ["Quantum ESPRESSO, PBEsol ground state with its orbital projections (24 atoms): 34 s on 16 vCPUs (AMD EPYC)."]}}